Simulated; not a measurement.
{"material": "amorphous Hf₃₇Ta₃₁Al₂₅Zr₇ oxide", "nominal_atomic_percent": {"Al": 8.25, "Hf": 12.21, "O": 67.0, "Ta": 10.23, "Zr": 2.31}, "how_its_cells_were_made": "The learned potential PET-MAD-S 1.6 cooled 6 melts of about 98 atoms (starting temperature 4300 to 4500 K) at 95 to 98 K/ps, with its pressure corrected to DFT's, to 45% of their starting temperature, and then to 300 K in a few ps. VASP, in r²SCAN+rVV10 without spin, then relaxed each glass's atoms and volume at 0 K. Springs kept the hot anions from pairing. So fast a quench leaves more disorder than a real glass has, and the composition may really crystallise or unmix.", "cell": "Number 6 of 6. One cell's values scatter about the glass's.", "atoms_in_the_cell": {"Al": 8, "Hf": 12, "O": 67, "Ta": 10, "Zr": 3}, "structure": {"method": "A learned potential's quench, last relaxed in r²SCAN+rVV10 by our DFT code.", "cubic_cell_side_angstrom": 10.674, "positions_angstrom": {"Al": [[9.64, 7.71, 10.52], [4.84, 1.76, 1.15], [6.57, 1.21, 9.88], [5.82, 4.55, 1.4], [9.0, 1.25, 8.87], [6.87, 8.91, 9.52], [10.64, 5.9, 8.18], [1.26, 7.68, 6.41]], "Hf": [[4.16, 3.97, 9.55], [9.36, 5.19, 1.54], [4.47, 5.68, 4.26], [2.1, 3.69, 1.61], [6.85, 8.83, 4.3], [5.81, 6.65, 7.73], [9.71, 1.89, 1.11], [7.56, 3.08, 3.29], [0.88, 2.98, 9.01], [6.23, 3.64, 6.19], [0.76, 7.06, 2.97], [1.32, 0.12, 5.5]], "O": [[0.31, 6.74, 9.69], [10.66, 4.54, 5.54], [7.55, 2.42, 8.88], [7.88, 4.59, 5.12], [1.31, 8.84, 2.36], [9.45, 6.55, 7.09], [5.25, 8.45, 7.1], [9.49, 3.35, 2.62], [6.21, 4.63, 10.3], [1.01, 5.32, 1.95], [1.39, 0.54, 7.52], [7.44, 4.89, 2.18], [9.65, 2.2, 7.41], [2.41, 8.59, 8.75], [8.76, 3.53, 0.24], [1.75, 3.24, 7.18], [7.71, 2.12, 5.19], [10.0, 4.36, 8.71], [0.28, 7.25, 5.0], [3.1, 7.14, 0.59], [9.96, 7.22, 1.48], [2.31, 8.92, 5.74], [1.54, 6.28, 7.44], [4.53, 3.56, 7.56], [5.15, 2.19, 10.12], [8.27, 0.75, 10.56], [3.18, 1.53, 1.63], [4.01, 4.08, 0.98], [8.05, 7.54, 5.27], [10.56, 1.32, 9.7], [5.34, 5.68, 6.09], [6.28, 8.79, 2.23], [7.53, 7.91, 8.24], [5.54, 8.02, 10.28], [8.09, 1.27, 2.34], [2.19, 4.6, 9.72], [0.66, 3.08, 0.47], [3.86, 0.07, 7.58], [8.34, 9.6, 3.18], [5.95, 0.34, 0.87], [1.63, 3.02, 3.37], [0.24, 8.73, 7.42], [2.42, 10.64, 3.81], [7.42, 10.05, 5.94], [3.82, 9.28, 2.04], [5.13, 6.07, 2.15], [8.91, 10.58, 7.75], [8.56, 6.06, 10.3], [4.31, 5.98, 8.84], [10.35, 9.22, 9.9], [8.05, 8.83, 0.17], [6.37, 10.45, 8.77], [5.2, 7.58, 4.29], [0.07, 1.77, 5.15], [5.56, 3.87, 4.32], [2.73, 1.77, 5.54], [0.34, 0.66, 1.95], [2.86, 2.26, 9.14], [2.08, 10.41, 10.59], [2.87, 4.71, 5.02], [2.84, 6.96, 3.64], [10.04, 10.11, 5.45], [7.09, 4.91, 7.76], [5.47, 1.64, 6.56], [5.97, 2.83, 2.0], [5.12, 10.02, 4.91], [9.58, 5.96, 3.43]], "Ta": [[9.27, 5.83, 5.25], [2.01, 10.56, 1.82], [9.13, 1.1, 6.01], [3.45, 1.93, 7.32], [7.98, 4.43, 9.44], [4.72, 7.77, 1.27], [5.53, 10.33, 6.81], [1.13, 9.92, 9.01], [7.57, 10.14, 1.56], [1.5, 3.46, 5.2]], "Zr": [[2.39, 6.7, 9.44], [8.97, 8.69, 6.85], [3.51, 8.86, 4.09]]}}, "density": {"method": "The volume that VASP's r²SCAN+rVV10 gave after the learned potential's quench.", "known_error": "It was 4% from the measured density (root mean square) in 45 oxide glasses and dense films.", "g_per_cm3": 7.53}, "thermal_conductivity": {"method": "Calculated by the harmonic theory of Allen and Feldman, in r²SCAN+rVV10 without spin, by our plane-wave PAW DFT code. That relaxed the cell's atoms again at its volume, to 0.003 eV/Å, and found its force constants by perturbation theory, at 500 eV and Γ. They were interpolated to 4×4×4 wavevectors, with the long-ranged forces of the Born charges. A mode's diffusivity sums its couplings to the others by the heat flux, and we gave that sum's delta function a Gaussian's standard deviation of 1.2 meV, which is four spacings of the lower half of the modes. The modes have Bose–Einstein statistics, and the structure is frozen at every temperature. Anharmonicity, the long free paths of sound waves, any electrons' heat and a film's interfaces are left out.", "known_error": "It usually reads low, and it failed its check on films. For about 55 bulk oxide glasses at room temperature, it gave a median 0.8 of the measured value, and 0.65 to 1.1 for eight in ten. About a quarter of those were measured as diffusivities, which we multiplied by our own heat capacities. For 19 oxide and nitride films the median was 0.8 too, but that range was 0.5 to 1.6, and it predicted the changes between one laboratory's films no better than assuming none. In–Zn and In–Ga–Zn oxides read 0.45 to 0.75, and no oxide of Hf or Zr could be checked. Other temperatures are nearly unchecked, and the cold values can be much lower still, as Si₃N₄'s was at 100 K.", "at_300_k_w_per_m_k": 0.838, "along_x_y_and_z_at_300_k_w_per_m_k": [0.851, 0.868, 0.796], "by_temperature_w_per_m_k": {"100 K": 0.39, "150 K": 0.553, "200 K": 0.678, "250 K": 0.77, "300 K": 0.838, "400 K": 0.926, "500 K": 0.976, "600 K": 1.01}}, "dielectric_response": {"method": "Perturbation theory in r²SCAN+rVV10 by our DFT code, on a shifted 2×2×2 mesh, with the ions' part from the harmonic modes at Γ. One soft mode can dominate that part in a cell.", "known_error": "These weren't themselves checked against measurements. In 356 oxide cells both constants were a median 2% above those of a method in VASP, whose static constant erred by about 25% against measured oxides. That one was 1.6 to 1.8 times too high for five of nine films with much La or Zr, and only 0.4 to 0.6 of the four highest measured constants, those of Nb₂O₅, SrTa₂O₆, LaLuO₃ and a bismuth borate.", "electronic_dielectric_constant": 4.19, "static_dielectric_constant": 22.1, "mean_born_charges_e": {"Al": 3.06, "Hf": 5.07, "O": -2.4, "Ta": 6.0, "Zr": 5.1}}, "run_times": ["r²SCAN+rVV10 relaxation, perturbation theory with a field and Allen–Feldman sums in our DFT code (100 atoms): 578 s on 16 vCPUs (AMD EPYC)."]}